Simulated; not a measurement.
{"formula": "LiNb3O8", "space_group": "Cmcm", "property": "point defect", "of": {"defect": "interstitial Nb"}, "method": {"name": "HSE06 supercell at one k-point, with the atoms held where r²SCAN left them after a search in PBEsol, and corrected for its size", "program": "VASP 6.6.1, with our DFT code for the band gap and the permittivities, and pydefect 0.10.1 for the correction"}, "notes": ["Charges from +5 to +1 were calculated, in a supercell of 72 atoms whose images lie 9.6 Å apart. There, at one mean-value k-point, away from Γ, VASP relaxed 14 defect structures with PBEsol, and then, with r²SCAN, the best at each charge that the defect held. A relaxation stops, often at its first step in the second functional, once it is predicted to gain under 4 meV more in the first or 8 meV in the second, and that gain is counted. One that runs out of steps may have up to 50 meV left. The size correction (after Kumagai and Oba) uses a static permittivity of 7 to 22 by axis.", "Each charge's spin was chosen at a k-point that splits degenerate levels, and in PBEsol unless another came close there, so a higher one may be the true one. Only its likeliest places were calculated, so a lower one may have been missed. Only the nearest neighbours are listed, so longer bonds may be left out.", "In such a compound of Nb, HSE06's gap may be too wide as well as too narrow, and the levels' depths err with it.", "The remaining notes are on the crystal's structure and ground state.", "In a wide-gap oxide of Ti, V, Nb, Ta, Mo or W, the gap in r²SCAN is typically 0 to 15% below the measured edge of absorption, by our tests."], "caution": "Some of these results are doubtful; see the notes after them.", "values": {"host_band_gap_eV": 4.15, "stable_charges": null, "transition_levels": [{"charges": "+5/+4", "above_valence_band_eV": 2.85, "below_conduction_band_eV": 1.3}, {"charges": "+4/+3", "above_valence_band_eV": 3.48, "below_conduction_band_eV": 0.67}, {"charges": "+3/+2", "above_valence_band_eV": 3.86, "below_conduction_band_eV": 0.29}, {"charges": "+2/+1", "above_valence_band_eV": null, "below_conduction_band_eV": null}, {"charges": "+1/0", "above_valence_band_eV": null, "below_conduction_band_eV": null}]}, "structure": {"cell": {"a": 3.804, "b": 20.675, "c": 8.832}, "sites": [["Li", "4c", 0, 0.0139, 0.25], ["Nb", "4c", 0, 0.2596, 0.25], ["Nb", "8f", 0, 0.1274, 0.5562], ["O", "4c", 0, 0.788, 0.25], ["O", "4c", 0, 0.9208, 0.25], ["O", "8f", 0, 0.0645, 0.0746], ["O", "8f", 0, 0.2039, 0.0919], ["O", "8f", 0, 0.3469, 0.0909]], "relaxed_in": "r²SCAN", "starting_structure": "a guess, made by putting other elements into another crystal's structure, and relaxing or resizing it with learned potentials"}, "ground_state": {"method": "r²SCAN", "program": "our DFT code", "energy_above_hull_meV_per_atom": 36, "magnetic_order": "none"}, "notes_on_the_results": {"notes": ["VASP then ran HSE06 on six of the defect's structures and on the perfect cell, with the atoms held. Those are the states that were stable in r²SCAN or might become so, with any other spin that lay lowest in PBEsol but that neither of the two could hold, and the hybrid hasn't tested any other charge. The valence-band top is the perfect cell's highest level, moved by r²SCAN's step from its k-point to the true top, and the gap of 4.1 eV is HSE06's by our DFT code.", "The study in r²SCAN has these doubts. Whether a charge more negative than +1 is stable isn't known, since that turns on an energy that this method can't give. The hybrid ran only on its structures, so a level beside a charge of 0 isn't settled here either.", "As the Fermi level rises through the gap, the defect's charge seems to go from +5 to +4, then +3, then +2, then +1, then 0. (+5/+4) lies 2.85 eV above the valence-band top and 1.30 eV below the conduction-band bottom. (+4/+3) lies 3.48 eV above the valence-band top and 0.67 eV below the conduction-band bottom. (+3/+2) lies 3.86 eV above the valence-band top and 0.29 eV below the conduction-band bottom. (+2/+1) isn't settled: at a charge of +1, a further electron may well be held like the one before it, but this method can't show by how much. (+1/0) isn't settled: at a charge of +1, a further electron may well be held like the one before it, but this method can't show by how much. It isn't known whether the defect can turn negative.", "Counting from the valence-band top, the study from r²SCAN's energies, in the same gap, has (+5/+4) at 2.94 eV; (+4/+3) at 3.45 eV; (+3/+1) not settled; (+1/0) not settled. Not all of that study's levels are settled.", "At a charge of +3, it has 6 O at 2.08 to 2.26 Å. At a charge of +2, with one unpaired electron and 52% of the atoms' spin on two Nb, it has 6 O at 2.09 to 2.22 Å, and 2 O atoms have moved 0.9 to 1.2 Å towards it. At a charge of +4, with one unpaired electron and 67% of the atoms' spin on one Nb, it has 6 O at 2.05 to 2.16 Å. At a charge of +5, it has 6 O at 2.01 to 2.16 Å.", "In HSE06 some of the charge is in a band at a charge of +1, so that state is left out.", "Where Nb has a partly filled d or f shell, its levels are less sure, since its structures and spins come from semilocal functionals, and a hybrid too can misplace such a shell. At a charge of +5 the correction for the cell's size is 2.7 eV. It takes the charge as a point, and hasn't been tested here at so high a charge, so what rests on that state is less sure than usual.", "These further numbers aren't settled. States at a charge of +2 and +1 aren't counted, since some of the charge is in a band. If they are counted, then by HSE06's own states, at +5, +4, +3, +2 and +1, (+4/+2) lies 0.70 eV below the conduction-band bottom, and (+2/+1) lies 0.22 eV inside the conduction band. The energy of so spread an electron depends on the cell. At its one k-point, the perfect crystal's lowest empty level lies 0.06 eV above the conduction-band bottom, and the electron gains up to 0.13 eV by exchange with itself.", "The remaining notes are on the crystal's structure and ground state.", "The crystal lies 36 meV per atom above another structure of this formula, a measured one (COD 9015591) in space group P2_1/c."], "on_the_method": {"known_error": "This sort of defect wasn't checked systematically, but donors' levels deeper than 0.1 eV were 0.3 eV from measured ones on average, and anion vacancies' 0.5 eV."}}, "run_times": {"this_property": ["Our DFT code, r²SCAN single point (24 atoms, 36 k-points): 11 s on 4 vCPUs (AMD EPYC).", "Our DFT code, HSE06 single point with band energies (24 atoms, 36 k-points, bands at 1 k-point): 84 s on 16 vCPUs (AMD EPYC).", "Our DFT code, r²SCAN single point with band energies (24 atoms, 80 k-points, bands at 4 k-points): 22 s on 4 vCPUs (AMD EPYC).", "Our DFT code, r²SCAN DFPT Γ-point phonons, permittivity and Born charges with their ground state (24 atoms, 36 k-points, further k-points of its own for the field's response): 49 s on 16 vCPUs (AMD EPYC).", "pydefect, finite-size charge corrections, 26 runs: 2 to 4 s each on 4 vCPUs, summing to 67 s.", "Its runs, timed or not, include those on the perfect crystal, and the semilocal search for the defect's structures."]}}